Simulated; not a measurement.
{"subject": "A step of wet etching: the W–O bond of WO₂(OH)–OWO₂OH, attacked in water by OH⁻, with 4 further water molecules", "context": "The cluster is a free molecule that stands for one site of WO₃, as on the metal in an oxidising bath, with no lattice to hold it. A metal starts with at most four neighbours here, fewer than it has in many solids, and so may react far more easily than its film. Its levels include its uptake of water, which is taken to be fast, so they aren't like for like with a nonmetal's. It can take up only the case's own few waters, which it shares with any second metal, so it may still have too few. The etchant is met in TMAH, KOH and ammonia baths. Clusters and etchants are crossed systematically, so this needn't be a workable etch, and one step's rate isn't a film's etch rate.", "cluster_smiles": "[O]=[W](=[O])([OH])[O:2][W:1](=[O])(=[O])[OH]", "etchant_smiles": "[OH-:3]", "numbered_atoms": "1 is the centre, 2 leaves it, and 3 or an atom like it attacks. Protons on N, O, S and halogens are free to move, so the names are of the starting forms.", "total_charge": -1, "method": {"search": "A learned potential (OrbMol-v2), with a correction for the solvent that we fitted to DFT, searched at random for the complexes, intermediates and saddles, with protons passing directly or by way of the other molecules. It kept only paths on which the named etchant breaks the named bond, though a water may bind the centre too, and which leave the cluster's other bonds whole. So an attack by another of the molecules, on another bond or on a capping group may be faster. It also left out structures with a further bridge to a metal, which can be much lower. Most of that search ran on a quicker network that we taught to copy the potential, which then refined the lowest. A second search tried more of the waters on each metal, and other ways of sharing them and their protons, at the minima and saddles of the likelier paths, and a third did so again at those that then seemed to decide the barrier. DFT converged those that seemed clearly lower, and ωB97M-V chose among them. B3LYP-D4 binds each of a metal's ligands about 10 kJ/mol more weakly than ωB97M-V. That, and its liking for H₃O⁺, were then allowed for in choosing those forms, the paths and the side wells. All structures are closed shells, so no path by way of radicals, or of the solid's own electrons and holes, was searched.", "structures_and_vibrations": "B3LYP-D4 in PySCF, in a C-PCM continuum of water with SMD's radii (but at least 2 Å for metals), then converged the lowest candidates, followed each saddle downhill to both its ends by relaxations in short steps, and gave the vibrations, by differences of its forces. Its basis is def2-SVP on H to F, and def2-TZVP on heavier atoms without the main groups' f functions, with diffuse functions on N, chalcogens and halogens. Every structure, vibration and energy here is from DFT or beyond. ", "energies": "Final energies are single points by PySCF, in the def2-TZVPD basis with density fitting, in SMD's continuum of water at 25 °C, with SMD18's radii for Br and I and at least 2 Å for each metal. Elements past Kr have def2's scalar-relativistic core potentials, and there is no other relativity, no spin–orbit coupling and no counterpoise correction. The second continuum is C-PCM, with 1.2 times the van der Waals radii (1.32 Å for H, and at least 2.4 Å for metals) and no surface tensions. The values in a vacuum are on the same structures. There most ions with two or more negative charges don't bind their last electrons, which only the basis holds in. CCSD(T) is a composite estimate of its basis limit in a vacuum, with ωB97M-V's solvation energy added: Hartree–Fock in quadruple zeta, MP2's correlation extrapolated from triple and quadruple zeta (both by PySCF), and Psi4's DLPNO-CCSD(T) less its local MP2 in triple zeta, with its normal cut-offs, but for a tight one on pairs and looser ones on triples. The bases are jun-cc-pV(n+d)Z for H, B to F and Al to Cl, cc-pwCVnZ for the d block, and aug-cc-pwCVnZ less its highest diffuse shell for the heavier p block, with core potentials from Cu on. The d block's outer cores and the heavier p block's d shells are correlated, and other cores are frozen. On 14 small reactions of ours, the local approximation was 0.014 eV (0.6% of their mean size) from canonical CCSD(T) on average, and at most 0.04 eV (3%), and bound every complex a little too weakly.", "charges_and_bond_orders": "Charges, Wiberg's bond orders (both in intrinsic atomic orbitals) and frontier levels are ωB97M-V's in SMD. Atoms are numbered by their lines in that point's own structure, and angles are in degrees.", "free_energies": "A free energy adds to each method's energy the zero-point and thermal terms of a rigid rotor and harmonic oscillator, with Grimme's free-rotor entropy for soft modes, at 1 mol/L. Each state is the lowest arrangement that was found for it, with no symmetry number or entropy of conformers, so values are for one bond. Changes of conformer and of hydrogen bonds, the moves of protons away from an intermediate's centre or within the reactants' and products' complexes, and a metal's uptake of water are all taken to be fast.", "barriers_and_rates": "The barrier is the largest rise in free energy along the path, from the separate reactants, their complex, or any intermediate that is reached before that rise's top. B3LYP-D4, with estimated thermal terms, judges which minima off the path are so reached. But where such a minimum seemed deep enough to raise the barrier, and its way in lay within about 30 kJ/mol of that top, ωB97M-V at 25 °C settles it for all methods. Every method's barrier is along the path that is lowest by ωB97M-V, which needn't be its own lowest. Rates are Eyring's, with no tunnelling or recrossing. The continuum is that of pure water at 25 °C at every temperature, which is a rough stand-in for a hot or concentrated bath, and its own entropy is counted in the energy. Bringing molecules together costs a gas's entropy here, so a barrier from the separate reactants probably grows too fast with temperature, by roughly 15 kJ/mol in 100 K, and these rates give no reliable activation energy."}, "known_errors": "These calculations missed their check against measurements, in every method. On 31 measured rates of molecules in water, ωB97M-V's barriers are 13 kJ/mol (17%) off on average, which is over a hundredfold in rate. It orders 49 of 53 clearly different pairs of molecules' rates rightly, but its differences are about as far off as the measured ones are large. Against 19 etch rates of Si, Ge and their compounds, each taken as one site's barrier, it's 27 kJ/mol (30%) off, and orders only 16 of 21 clear pairs rightly, so it doesn't predict selectivities. Its 22 activation energies are 30 kJ/mol (51%) too low on average. No molecule tested an oxidation, fluoride's attack on Si, or any bond of Si or Ge but Si–O, and nothing tested HfO₂, ZrO₂, a low-k film or any III–V compound but AlN. For metals, ωB97M-V's barriers are 15 kJ/mol (29%) too low on average for eight exchanges on dissolved Al and Ga. Against nine etch rates of metals' oxides they are 44 (54%) too low, and order only 8 of 14 clear pairs rightly. Water's own path also runs in such a bath, so a barrier above water's doesn't mean that this etchant slows the step. In our own tests, three new searches in place of the one, with an earlier and less thorough way of following them up, moved 102 barriers by 4 kJ/mol (6%) on average, 13 of them by over 10, and by at most 26. Converging and vibrating the structures again in a triple-zeta basis on every atom moved 21 smaller cases' barriers by 1.2 kJ/mol (1.4%) on average, and by at most 4. The forces leave out the grid's response. Adding it, on a finer grid, moved 34 structures' free energies by 0.3 kJ/mol on average (0.4% of a typical barrier), and by at most 3.", "separate_reactants": {"about": "The zero of every level is the cluster alone at 1 mol/L, and the etchant together with its waters at 1 mol/L, each in the continuum. Its metal has taken up no more water there, so the other levels include any that it then binds. The etchant's waters are arranged as in a further search, for forms with fewer hydrogen bonds, whose softer vibrations lower the free energy. ", "cluster": {"centre": "W6", "centre's_charge": 2.16, "centre's_neighbours": [{"atoms": "W6–O5", "group": "O(W), which leaves", "length_ang": 1.892, "bond_order": 0.8, "charge": -0.81, "hydrogen_bonds_accepted": 0}, {"atoms": "W6–O7", "group": "OH", "length_ang": 1.877, "bond_order": 0.91, "charge": -0.78, "hydrogen_bonds_accepted": 0, "angle_from_the_leaving_atom": 113}, {"atoms": "W6–O8", "group": "O", "length_ang": 1.726, "bond_order": 1.68, "charge": -0.71, "hydrogen_bonds_accepted": 0, "angle_from_the_leaving_atom": 110}, {"atoms": "W6–O9", "group": "O", "length_ang": 1.725, "bond_order": 1.69, "charge": -0.71, "hydrogen_bonds_accepted": 0, "angle_from_the_leaving_atom": 109}], "highest_filled_eV": -11.31, "lowest_empty_eV": 0.129, "imaginary_modes_counted_as_real_per_cm": ["20i"]}, "etchant_with_its_waters": {"molecules": "OH⁻ + 4 H₂O", "highest_filled_eV": -9.997}}, "mechanism": "hydrolysis, in which the metal's uptake of water isn't counted as a step of its own", "lowest_path_found": [{"point": "the reactants' complex", "molecules": "W₂H₅O₉⁻ + 3 H₂O", "free_energy_at_25_C_kJ_per_mol": {"ωB97M-V": -121.1, "PBE0-D3(BJ)": -117.4, "r²SCAN-D4": -126.1, "LC-ωPBE-D3(BJ)": -121.0, "ωB97M-V in C-PCM": -167.4}, "energy_without_thermal_terms_by_ωB97M-V_kJ_per_mol": -213.4, "centre": "W6", "centre's_charge": 2.05, "centre's_neighbours": [{"atoms": "W6–O5", "group": "O(W), which leaves", "length_ang": 1.963, "bond_order": 0.65, "charge": -0.85, "hydrogen_bonds_accepted": 0}, {"atoms": "W6–O7", "group": "O", "length_ang": 1.74, "bond_order": 1.66, "charge": -0.72, "hydrogen_bonds_accepted": 0, "angle_from_the_leaving_atom": 98}, {"atoms": "W6–O8", "group": "OH", "length_ang": 1.945, "bond_order": 0.75, "charge": -0.85, "hydrogen_bonds_accepted": 0, "angle_from_the_leaving_atom": 154}, {"atoms": "W6–O9", "group": "OH₂", "length_ang": 2.293, "bond_order": 0.24, "charge": -0.75, "hydrogen_bonds_accepted": 0, "angle_from_the_leaving_atom": 79}, {"atoms": "W6–O10", "group": "O", "length_ang": 1.74, "bond_order": 1.64, "charge": -0.74, "hydrogen_bonds_accepted": 0, "angle_from_the_leaving_atom": 98}, {"atoms": "W6–O14", "group": "OH₂", "length_ang": 2.275, "bond_order": 0.25, "charge": -0.77, "hydrogen_bonds_accepted": 0, "angle_from_the_leaving_atom": 83}]}, {"point": "saddle 1", "what": "Between the two ends of its descents, W6–O5 breaks.", "unstable_mode_per_cm": "39i", "that_mode_mostly_changes": ["O5–W6"], "free_energy_at_25_C_kJ_per_mol": {"ωB97M-V": -80.7, "PBE0-D3(BJ)": -68.9, "r²SCAN-D4": -83.6, "LC-ωPBE-D3(BJ)": -76.0, "ωB97M-V in C-PCM": -132.9}, "energy_without_thermal_terms_by_ωB97M-V_kJ_per_mol": -164.3, "centre": "W6", "centre's_charge": 2.06, "centre's_neighbours": [{"atoms": "W6–O5", "group": "O(W), which leaves", "length_ang": 2.715, "bond_order": 0.09, "charge": -0.75, "hydrogen_bonds_accepted": 0}, {"atoms": "W6–O7", "group": "O", "length_ang": 1.758, "bond_order": 1.5, "charge": -0.79, "hydrogen_bonds_accepted": 1, "angle_from_the_leaving_atom": 170}, {"atoms": "W6–O8", "group": "O", "length_ang": 1.77, "bond_order": 1.41, "charge": -0.83, "hydrogen_bonds_accepted": 1, "angle_from_the_leaving_atom": 79}, {"atoms": "W6–O9", "group": "OH", "length_ang": 1.925, "bond_order": 0.77, "charge": -0.85, "hydrogen_bonds_accepted": 0, "angle_from_the_leaving_atom": 69}, {"atoms": "W6–O10", "group": "O", "length_ang": 1.775, "bond_order": 1.38, "charge": -0.84, "hydrogen_bonds_accepted": 1, "angle_from_the_leaving_atom": 80}], "other_imaginary_modes_counted_as_real_per_cm": ["13i"]}, {"point": "the products' complex", "molecules": "WH₆O₆ + WHO₄⁻ + 2 H₂O", "free_energy_at_25_C_kJ_per_mol": {"ωB97M-V": -93.5, "PBE0-D3(BJ)": -91.8, "r²SCAN-D4": -101.4, "LC-ωPBE-D3(BJ)": -92.5, "ωB97M-V in C-PCM": -136.3}, "energy_without_thermal_terms_by_ωB97M-V_kJ_per_mol": -187.4, "centre": "W6", "centre's_charge": 2.09, "centre's_neighbours": [{"atoms": "W6–O5", "group": "O(W), which leaves", "length_ang": 6.173, "bond_order": 0, "charge": -0.75, "hydrogen_bonds_accepted": 0}, {"atoms": "W6–O7", "group": "O", "length_ang": 1.769, "bond_order": 1.41, "charge": -0.84, "hydrogen_bonds_accepted": 1}, {"atoms": "W6–O8", "group": "O", "length_ang": 1.755, "bond_order": 1.53, "charge": -0.83, "hydrogen_bonds_accepted": 0}, {"atoms": "W6–O9", "group": "O", "length_ang": 1.787, "bond_order": 1.29, "charge": -0.85, "hydrogen_bonds_accepted": 2}, {"atoms": "W6–O10", "group": "OH", "length_ang": 1.881, "bond_order": 0.89, "charge": -0.84, "hydrogen_bonds_accepted": 0}]}], "barrier": {"at_25_C_kJ_per_mol": {"ωB97M-V": 40.4, "PBE0-D3(BJ)": 48.5, "r²SCAN-D4": 42.5, "LC-ωPBE-D3(BJ)": 45.0, "ωB97M-V in C-PCM": 34.4}, "range_over_the_methods_kJ_per_mol": 14.1, "that_range_as_percent_of_ωB97M-V's_barrier": 35, "by_ωB97M-V_it_runs": "from the reactants' complex to saddle 1", "its_parts_by_ωB97M-V_kJ_per_mol": {"energy_in_a_vacuum": 37.0, "the_continuum": 12.1, "zero_point_energy": -5.2, "thermal_enthalpy": 0.8, "minus_T_times_entropy": -4.3}, "the_same_rise_by_the_structures'_B3LYP-D4_kJ_per_mol": 53.8}, "rates": [{"celsius": 25, "barrier_by_ωB97M-V_kJ_per_mol": 40.4, "log10_of_the_rate_per_second_with_1_mol_per_L_of_etchant": {"ωB97M-V": 5.7, "PBE0-D3(BJ)": 4.3, "r²SCAN-D4": 5.3, "LC-ωPBE-D3(BJ)": 4.9, "ωB97M-V in C-PCM": 6.8}}, {"celsius": 80, "barrier_by_ωB97M-V_kJ_per_mol": 39.8, "log10_of_the_rate_per_second_with_1_mol_per_L_of_etchant": {"ωB97M-V": 7.0, "PBE0-D3(BJ)": 5.8, "r²SCAN-D4": 6.7, "LC-ωPBE-D3(BJ)": 6.3, "ωB97M-V in C-PCM": 7.9}}], "net_reaction": {"about": "That bond's reaction with the neutral reagent, between separate molecules in the continuum with no explicit water, each at 1 mol/L but for water, which is pure. Against eight measured equilibria, ωB97M-V's net reactions are 28 kJ/mol (109%) too favourable for the four in which HF replaces a borate's OH, and 6 (47%) off on average for the rest.", "smiles": "O + [O]=[W](=[O])([OH])[O][W](=[O])(=[O])[OH] >> [O]=[W](=[O])([OH])[OH] + [O]=[W](=[O])([OH])[OH]", "free_energy_at_25_C_kJ_per_mol": {"ωB97M-V": 1.2, "PBE0-D3(BJ)": 3.6, "r²SCAN-D4": 1.2, "LC-ωPBE-D3(BJ)": 4.3, "CCSD(T)": 12.2, "ωB97M-V in C-PCM": -3.8}, "energy_without_thermal_terms_by_ωB97M-V_kJ_per_mol": 19.2}, "starts_in_the_search": 10470, "series": ["MO₂(OH)–OMO₂OH, in which what changes is the element M", "WO₂(OH)–OWO₂OH with each etchant"], "structures_ang": {"the separate cluster": ["O -0.228 2.588 -0.839", "W -0.956 1.049 -1.123", "O -0.570 0.574 -2.736", "O -2.811 1.260 -0.918", "O -0.239 -0.227 0.076", "W 1.154 -0.671 1.278", "O 2.332 -1.953 0.576", "O 2.083 0.738 1.639", "O 0.449 -1.233 2.748", "H -3.438 0.774 -1.482", "H 2.223 -2.899 0.780"], "the reactants' complex": ["O -1.070 -0.755 3.752", "W -0.580 -0.990 2.080", "O -2.038 -1.205 1.075", "O 0.427 -2.443 1.974", "O 0.355 0.515 1.486", "W 1.567 1.425 0.240", "O 1.691 2.939 1.088", "O 2.067 2.143 -1.498", "O -0.474 2.037 -0.605", "O 3.022 0.573 0.670", "O -2.836 1.374 0.420", "O 2.015 -2.681 -0.230", "O -1.462 -1.084 -1.620", "O 1.069 -0.337 -1.111", "H 0.119 -0.540 -1.331", "H -1.358 1.758 -0.223", "H -2.006 -0.362 -1.970", "H -3.534 1.373 -0.253", "H 2.143 1.483 -2.205", "H 2.943 -2.617 0.041", "H 1.498 -2.677 0.613", "H -1.751 -1.183 -0.682", "H -0.561 2.022 -1.570", "H -2.715 0.430 0.672", "H 1.471 -1.200 -0.813"], "saddle 1": ["O 1.357 2.969 -1.774", "W 1.130 1.721 -0.587", "O 2.719 0.691 -0.920", "O 0.006 2.744 0.624", "O -0.068 0.650 -1.288", "W -1.594 -1.446 -0.481", "O -2.786 -2.702 -0.178", "O -0.103 -2.278 -0.947", "O -2.475 -0.432 -1.860", "O -1.359 -0.606 1.065", "O 2.317 -1.779 0.135", "O 1.091 0.369 1.312", "O -5.459 -1.984 0.246", "O 2.721 2.756 0.792", "H -0.233 2.375 1.488", "H 3.482 2.192 1.009", "H -1.933 0.318 -2.165", "H 1.468 -2.084 -0.281", "H 2.854 -2.567 0.303", "H 1.641 -0.434 1.164", "H -4.516 -2.223 0.105", "H 2.739 -0.249 -0.618", "H -5.538 -1.095 -0.132", "H 0.159 0.009 1.349", "H 2.381 3.089 1.639"], "the products' complex": ["O -2.202 2.652 -1.262", "W -2.029 1.034 -0.652", "O -0.471 1.795 0.911", "O -3.169 1.293 0.912", "O -3.054 0.055 -1.663", "W 2.126 -1.187 1.457", "O 3.164 0.006 0.664", "O 2.963 -1.852 2.849", "O 0.624 -0.373 1.983", "O 1.720 -2.600 0.285", "O 2.027 1.674 -1.175", "O 0.158 -2.125 -1.751", "O -0.351 0.488 -1.443", "O -1.657 -0.939 0.610", "H -3.232 0.543 1.523", "H 0.552 -2.282 -2.622", "H 1.146 -2.431 -0.535", "H 1.955 2.552 -0.771", "H 2.478 1.115 -0.493", "H -0.023 -1.147 -1.707", "H 0.035 1.052 1.347", "H 0.504 0.981 -1.291", "H -0.920 2.262 1.634", "H -1.506 -1.698 0.024", "H -0.838 -0.868 1.163"]}, "run_times": ["search by a learned potential (OrbMol-v2) plus a model of solvation (25 atoms): 739 s on 32 vCPUs (AMD EPYC).", "convergence of saddles, with the descents to their ends, by B3LYP-D4 in C-PCM water, in PySCF, 2 runs (25 atoms): 981 to 1,303 s each on 16 vCPUs (AMD EPYC, Intel Xeon).", "relaxation of the lowest candidates by B3LYP-D4 in C-PCM water, in PySCF, 3 runs (25 atoms): 385 to 1,090 s each on 16 vCPUs (AMD EPYC, Intel Xeon).", "search by a learned potential (OrbMol-v2) plus a model of solvation, 5 runs (11 to 25 atoms): 97 to 797 s each on 16 vCPUs (AMD EPYC, Intel Xeon).", "vibrations by B3LYP-D4 in C-PCM water, in PySCF, 3 runs (25 atoms): 643 to 919 s each on 32 vCPUs (AMD EPYC, Intel Xeon).", "def2-TZVPD single points in PySCF, in four functionals in SMD water, and in ωB97M-V also in C-PCM and a vacuum, 5 runs (25 atoms): 935 to 1,401 s each on 8 vCPUs (AMD EPYC, Intel Xeon).", "relaxation of the lowest candidates by B3LYP-D4 in C-PCM water, in PySCF (11 atoms): 675 s on 8 vCPUs (Intel Xeon).", "vibrations by B3LYP-D4 in C-PCM water, in PySCF (11 atoms): 156 s on 16 vCPUs (AMD EPYC).", "search by a learned potential (OrbMol-v2) plus a model of solvation, with no result as it stopped with an error: 64 s on 16 vCPUs (AMD EPYC).", "relaxation of the lowest candidates by B3LYP-D4 in C-PCM water, in PySCF, 3 runs (3 to 14 atoms): 17 to 130 s each on 4 vCPUs (AMD EPYC).", "vibrations by B3LYP-D4 in C-PCM water, in PySCF, 3 runs (3 to 14 atoms): 7 to 258 s each on 4 vCPUs (AMD EPYC, Intel Xeon).", "search by a learned potential (OrbMol-v2) plus a model of solvation, 2 runs (3 to 7 atoms): 10 to 144 s each on 4 vCPUs (AMD EPYC).", "def2-TZVPD single points in PySCF, in four functionals in SMD water, and in ωB97M-V also in C-PCM and a vacuum, 4 runs (3 to 14 atoms): 18 to 511 s each on 4 vCPUs (AMD EPYC)."]}